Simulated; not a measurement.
{"formula": "LaBi3Ni4O12", "space_group": "P1", "property": "Bader charges", "method": {"name": "r²SCAN+U (U = 2.4 eV on Ni), with Bader's analysis of the density", "program": "our DFT code", "known_error": "In our tests on over 100 crystals, our DFT code's and VASP's mean charges of an element differed by 0.01 e in the median, and by about 0.3 e at most, in perchlorates, where our DFT code's match a calculation with all the electrons."}, "notes": ["Sites are numbered by element in the order of the structure's list, and are given only where an element's atoms differ by 0.05 e or more.", "A Bader charge is not an oxidation state: in a salt it's usually smaller, and in an alloy it also counts how the atoms share the space.", "Our own script averages the atoms' charges, and gives any maximum of the density on a bond between two like atoms of a non-metal or metalloid to those atoms.", "The values leave out spin–orbit coupling.", "The remaining notes are on the crystal's structure and ground state.", "In our tests on oxides of divalent Mn or Ni, the gap in r²SCAN with a U was mostly too narrow, by up to 1.8 eV.", "r²SCAN+U can choose the wrong magnetic order, or give one to a crystal that really has none."], "structure": {"cell": {"a": 5.378, "b": 5.646, "c": 7.785, "alpha": 91.7, "beta": 90.21, "gamma": 90.4}, "sites": [["La", "1a", 0.0048, -0.0038, -0.0022], ["Bi", "1a", 0.0214, 0.1122, 0.4763], ["Bi", "1a", 0.4842, 0.6263, 0.4996], ["Bi", "1a", 0.5298, 0.4982, 0.959], ["Ni", "1a", 0.0098, 0.5466, 0.2459], ["Ni", "1a", 0.0154, 0.5573, 0.7394], ["Ni", "1a", 0.5161, 0.0576, 0.2469], ["Ni", "1a", 0.5224, 0.0596, 0.7411], ["O", "1a", 0.1556, 0.5835, 0.9937], ["O", "1a", 0.2071, 0.8526, 0.3026], ["O", "1a", 0.2324, 0.8354, 0.6728], ["O", "1a", 0.3235, 0.3702, 0.3286], ["O", "1a", 0.3511, 0.3811, 0.6958], ["O", "1a", 0.4337, 0.1342, 0], ["O", "1a", 0.6216, 0.9824, 0.4897], ["O", "1a", 0.6919, 0.7078, 0.1632], ["O", "1a", 0.7074, 0.756, 0.8021], ["O", "1a", 0.8093, 0.2847, 0.8188], ["O", "1a", 0.8511, 0.216, 0.224], ["O", "1a", 0.8623, 0.5294, 0.4949]], "relaxed_in": "r²SCAN+U (U = 2.4 eV on Ni)", "starting_structure": "a calculated one from the Materials Project"}, "values": {"mean_charges_e": {"La": 2.17, "Bi": 2.29, "Ni": 1.32, "O": -1.19}, "charges_of_unlike_sites_e": {"Bi1": 1.99, "Bi2": 2.43, "Bi3": 2.44, "O1": -1.19, "O2": -1.23, "O3": -1.2, "O4": -1.14, "O5": -1.18, "O6": -1.21, "O7": -1.17, "O8": -1.16, "O9": -1.21, "O10": -1.21, "O11": -1.27, "O12": -1.15}, "mean_basin_volumes_Å3": {"La": 17.4, "Bi": 14.5, "Ni": 8.7, "O": 11.7}}, "ground_state": {"method": "r²SCAN+U", "program": "our DFT code", "energy_above_hull_meV_per_atom": 36, "magnetic_order": "ferrimagnetic"}, "notes_on_the_results": {"notes": ["The remaining notes are on the crystal's structure and ground state.", "Its opposed Ni moments are equal, as in an antiferromagnet, and it counts as ferrimagnetic only because no symmetry relates their sites."]}, "run_times": {"this_property": ["Our DFT code, r²SCAN+U single point with Bader charges (20 atoms, 168 k-points, spin-polarised): 2.2 min on 16 vCPUs (AMD EPYC)."]}}